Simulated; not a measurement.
{"formula": "WMnRhIr", "space_group": "Pmmm", "property": "electric field gradients and quadrupole couplings", "method": {"name": "r²SCAN", "program": "dft", "known_error": "These runs use the DFT code's usual PAW data, as the ground state did."}, "notes": ["The gradients are for atoms at rest. Vzz is the tensor's principal value of largest size. A coupling is the size of eQVzz/h, for the isotope's tabulated quadrupole moment Q (Stone, IAEA, INDC(NDS)-0833, 2021).", "Spin–orbit coupling is left out, which can move the gradients at and beside W and Ir. In our tests it moved some heavy elements' by next to nothing, and Bi's in Bi₂Se₃ by over half.", "We haven't compared a gradient at W with measurement, so the known error doesn't cover it.", "The gradients are those of the magnetic state, whose order, uneven filling of the orbitals or slight distortion can give a site a gradient or an asymmetry that the structure's symmetry forbids. Where it makes a site's atoms differ, the largest is given. An NQR line leaves out the hyperfine field of that order, which would split it.", "The remaining notes are on the crystal's structure and ground state.", "r²SCAN can give a metal moments that are too large, or that the real one lacks, and can choose the wrong order."], "caution": "Some of these results are doubtful; see the notes after them.", "values": {"sites": {"W": {"Vzz_1e21_V_per_m2": 2.64, "asymmetry": 0.32}, "Mn": {"Vzz_1e21_V_per_m2": 1.66, "asymmetry": 0.04, "isotope": "55Mn", "quadrupole_coupling_size_MHz": 13.2, "highest_NQR_line_MHz": 3.97}, "Rh": {"Vzz_1e21_V_per_m2": 2.87, "asymmetry": 0.23}, "Ir": {"Vzz_1e21_V_per_m2": 5.05, "asymmetry": 0.7, "Vzz_axis": "along a", "isotope": "191Ir", "quadrupole_coupling_size_MHz": 99.7, "highest_NQR_line_MHz": 53.8}}}, "structure": {"cell": {"a": 3.76, "b": 3.858, "c": 3.868}, "sites": [["W", "1a", 0, 0, 0], ["Mn", "1g", 0, 0.5, 0.5], ["Rh", "1d", 0.5, 0, 0.5], ["Ir", "1f", 0.5, 0.5, 0]], "relaxed_in": "r²SCAN", "starting_structure": "a calculated one from the Alexandria database"}, "ground_state": {"method": "r²SCAN", "program": "dft", "energy_above_hull_meV_per_atom": 138, "magnetic_order": "ferrimagnetic"}, "notes_on_the_results": {"notes": ["By Löwdin's projections in the DFT code, Ir's d orbitals hold 7.95 electrons, and dxy + dx²−y² − (dxz + dyz)/2 − dz² is +0.01, with z along the axis of Vzz. These counts move charge from anions to cations, so they compare only between sites with like neighbours, and to about 0.03 electron. A positive imbalance makes Vzz more positive, but uneven p orbitals, which aren't counted, often outweigh it.", "The gradient at Ir is less sure than the known error says.", "At W, Mn and Rh, a coarser mesh of k-points may change the gradient by up to a quarter, or by 0.04 × 10²¹ V/m² where it is small."]}, "run_times": {"this_property": ["r²SCAN single point with electric field gradients (4 atoms, 17,640 k-points, spin-polarised): 3.4 min on 16 vCPUs (Intel Xeon).", "r²SCAN single point with electric field gradients on a coarser k-mesh as a check (4 atoms, 6,750 k-points, spin-polarised): 72 s on 16 vCPUs (Intel Xeon).", "r²SCAN single point (4 atoms, 3,744 k-points, spin-polarised): 35 s on 16 vCPUs (AMD EPYC).", "Together these used 83 vCPU-minutes."]}}